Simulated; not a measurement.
{"formula": "Sc2MgCrC", "space_group": "P4/mmm", "property": "optical response and colour of a metal", "method": {"name": "r²SCAN", "program": "dft", "known_error": "In our tests on 21 metals, its reflectance near 633 nm missed the measured one by 4 percentage points in the median, but by 19 to 28 in copper, TiN and AuAl₂, and in an earlier test by 38 in VN."}, "notes": ["The spectrum is that of independent particles, without local fields or spin–orbit coupling. The free electrons' damping isn't calculated, but taken as 0.1 eV. The transitions between bands are smeared by 0.1 eV, and their lifetimes, which would smooth peaks and dips, are left out.", "A reflectance is a flat surface's at normal incidence, and the colour is that of its mirror reflection in daylight. They and ε are means over polarisations. The film is free-standing and has that mean ε, and the sunlight is AM1.5G. The sphere is far smaller than the wavelength, and a value for a range is a mean over photon energy.", "These are the figures of the magnetic order that is given, and can change much with that order. The plasma energy and colour can be far off if the moments are false.", "The lowest plasmon is taken as the first energy at which ε₁ rises through zero with an ε₂ under 2, or under 5 if that zero is sharp. The strongest peak of energy loss can lie far higher. Over 8 eV ε₁ often grazes zero, so the plasmon can be many eV wide, and another zero could have counted. Its energy hasn't been tested against measurement.", "The remaining notes are on the crystal's structure and ground state.", "r²SCAN puts the magnetic metals Cr, Fe and Co too low in energy beside many of their compounds, so one that has been made can seem unstable, most of all where that element is among its competing phases.", "r²SCAN can give a metal moments that are too large, or that the real one lacks, and can choose the wrong order."], "values": {"unscreened_plasma_energy_of_free_electrons_eV": 2.31, "polarisation_of_plasmon_and_onset": "none, as they are those of the mean ε", "lowest_plasmon_eV": 13.99, "interband_onset_eV": null, "reflectance_percent": {"450 nm": 48, "550 nm": 49, "633 nm": 48, "650 nm": 48}, "permittivity_at_633_nm": {"ε1": 5.1, "ε2": 17}, "interband_ε2": {"0.5 eV": 11, "0.75 eV": 27, "1 eV": 24, "1.25 eV": 23, "1.5 eV": 18, "2 eV": 18, "3 eV": 11, "5 eV": 6.9}, "colour_CIELAB": {"L*": 75, "a*": -1, "b*": 1, "C*": 2}, "sunlight_absorbed_by_an_opaque_piece_percent": 51, "daylight_through_a_10_nm_film_percent": 26, "width_of_hyperbolic_range_eV": 0.0, "absorption_of_a_small_sphere_in_water_um2_per_um3": {"400 to 700 nm": 17, "700 to 1350 nm": 5.1}, "mean_interband_ε2_from_800_to_2500_nm": 22}, "structure": {"cell": {"a": 4.674, "c": 3.931}, "sites": [["Sc", "2e", 0, 0.5, 0.5], ["Mg", "1a", 0, 0, 0], ["Cr", "1c", 0.5, 0.5, 0], ["C", "1d", 0.5, 0.5, 0.5]], "relaxed_in": "r²SCAN", "starting_structure": "a calculated one from the Alexandria database"}, "ground_state": {"method": "r²SCAN", "program": "dft", "energy_above_hull_meV_per_atom": 91, "magnetic_order": "ferromagnetic"}, "notes_on_the_results": {"notes": ["The free electrons' plasma energy is 2.31 eV (2.3 across c and 2.4 along c). The mean ε₁ first rises through zero at 0.37 eV, but with an ε₂ of 13 that is too damped to count as a plasmon. The lowest zero that is sharp, or has little loss, is the plasmon at 13.99 eV.", "Up to 8 eV, the mean ε₂ of the transitions between bands has local peaks of 27 at 0.8 eV and 8.3 at 5.6 eV. It is already over 1 at 0.3 eV, the lowest energy that is looked at, so no onset is given. A clear window, in which it stays under 1 just above the plasmon, is looked for only where the plasmon lies under 5 eV.", "The absorption of a small sphere of it in water has no strong, clear peak between 0.5 and 5 eV, but rises to 56 μm² per μm³ by 5 eV. The sphere's plasmon needs ε₁ near −3.5 and a small ε₂.", "From 3.38 eV to 4.94 eV, ε₁ is negative for one polarisation and positive for another, and that is the widest of several such stretches. But to count as hyperbolic it has to be larger in size than ε₂ in both, and no such range is 0.05 eV wide. Within that stretch it comes nearest at 4.76 eV, where ε is 1.8 + 7.9i across c and −1.2 + 5.6i along c."]}, "run_times": {"this_property": ["r²SCAN single point with independent-particle optics (5 atoms, 1,008 k-points, 252-point k-mesh for the optics, 70 bands, k·p interpolation between the k-points, spin-polarised): 67 s on 4 vCPUs (Intel Xeon)."]}}